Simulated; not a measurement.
{"formula": "La3Pd2Al4", "space_group": "C2/m", "property": "Bader charges", "method": {"name": "r²SCAN, with Bader's analysis of the density", "program": "our DFT code", "known_error": "In our tests on over 100 crystals, our DFT code's and VASP's mean charges of an element differed by 0.01 e in the median, and by about 0.3 e at most, in perchlorates, where our DFT code's match a calculation with all the electrons."}, "notes": ["Sites are numbered by element in the order of the structure's list, and are given only where an element's atoms differ by 0.05 e or more.", "A Bader charge is not an oxidation state: in a salt it's usually smaller, and in an alloy it also counts how the atoms share the space.", "Our own script averages the atoms' charges, and gives any maximum of the density on a bond between two like atoms of a non-metal or metalloid to those atoms.", "Electrons between the atoms, as in an electride, count as an atom's unless the density has a maximum there."], "structure": {"cell": {"a": 11.413, "b": 4.51, "c": 8.846, "beta": 111.87}, "sites": [["La", "2a", 0, 0, 0], ["La", "4i", 0.3179, 0, 0.3599], ["Pd", "4i", 0.4014, 0, 0.7326], ["Al", "4i", 0.0145, 0, 0.3531], ["Al", "4i", 0.2551, 0, 0.9149]], "relaxed_in": "r²SCAN", "starting_structure": "a calculated one from the Alexandria database"}, "values": {"mean_charges_e": {"La": 1.38, "Pd": -1.75, "Al": -0.16}, "charges_of_unlike_sites_e": {"Al1": -0.02, "Al2": -0.3}, "mean_basin_volumes_Å3": {"La": 23.0, "Pd": 28.9, "Al": 21.1}}, "ground_state": {"method": "r²SCAN", "program": "our DFT code", "energy_above_hull_meV_per_atom": 50, "magnetic_order": "none"}, "run_times": {"this_property": ["Our DFT code, r²SCAN single point with Bader charges (9 atoms, 480 k-points): 13 s on 16 vCPUs (AMD EPYC)."]}}